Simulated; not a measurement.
{"material": "Fdd2 PdF₄(110) on Fd-3m Si(111)", "family": "junctions of semiconductors and insulators", "design": {"substrate": "Si", "film": "PdF4", "fit": 1}, "method": "One abrupt interface between two stoichiometric slabs in vacuum, at 0 K, with the film strained to the substrate. Indices are on the axes of each space group's standard setting. Each crystal was relaxed beforehand in r²SCAN+rVV10 in VASP. The learned potential PET-MAD ranked its faces and endings, and with D3 chose the arrangement, and but for magnetic metals and some other magnets set the film's thinning and inner displacements and each slab's far face, which DFT holds as they are. r²SCAN+rVV10 in our DFT code (PAW, 480 eV, dipole correction) relaxed up to 6 Å on each side of the interface, and the same atoms of each slab alone, for up to three pairs of endings. The values are those of the pair with the highest work of separation less the cost of its two cuts, which is the potential's less what the bare slabs gain in DFT. Band edges are those of the unstrained bulk crystals in HSE06, plus any spin–orbit shift from r²SCAN in VASP, lined up by the atoms' potentials in each slab's middle, and followed to the interface along any field there.", "check_against_measurements": {"summary": "The valence offsets were compared with published measurements on 103 pairs, whatever face was measured, and the conduction offsets on 40, many of them derived from measured gaps. They were 0.91 and 0.93 eV off (root mean square). Half of the valence offsets were within 0.38 eV, but 19 missed by over 1 eV, and the worst by 3.9 eV. Sorted afterwards, those with a face that is said to be made neutral by a partly filled plane, or with a warning of a field, did no better than predicting no change, and those with a gap of over 6 eV were about 1.2 eV off. The work and the dipole are unchecked. About a fifth of the library was added after this comparison: most of its magnets, ordered alloys and semimetals, every crystal of over 24 atoms, and those with Pr, Nd or a noble gas.", "properties": {"valence offset": {"bar": "missed, with a mean error in a change of 0.92 eV, against a bar of 0.35 and 1.76 for predicting no change", "least_change_taken_as_resolved": "0.95 eV"}, "conduction offset": {"bar": "missed, with a mean error in a change of 0.70 eV, against a bar of 0.35 and 1.42 for predicting no change", "least_change_taken_as_resolved": "0.95 eV"}}}, "warnings": ["Nothing tests how far the two crystals would react in time, or whether this interface could be grown. Other faces, endings or oxygen contents can give very different values."], "caution": "Some of these results are doubtful; see the notes after them.", "substrate": {"formula": "Si", "space_group": "Fd-3m", "lattice_lengths_A": [5.431, 5.431, 5.431], "face": "(111)", "cells_in_the_ending": 1, "outer_planes_before_relaxing": "Si, Si at 0.8 Å", "hse06_gap_eV": 1.12, "r2scan_rvv10_gap_without_spin_orbit_coupling_eV": 0.72, "spin_orbit_coupling_included": false}, "film": {"formula": "PdF4", "space_group": "Fdd2", "lattice_lengths_A": [9.1, 9.437, 5.586], "face": "(110)", "cells_in_the_ending": 1, "outer_planes_before_relaxing": "F, F at 0.6 Å, Pd₂F₂ at 1.8 Å, F₂ at 2.1 Å (the cut goes through a plane of F₂, and leaves it partly filled, with F)", "on_the_relaxed_bare_face": "each element's outermost atom lies at a depth of 0.0 Å for F and 1.8 Å for Pd", "note": "The lattice lengths are the unstrained crystal's, and the bare levels the strained film's.", "hse06_gap_eV": 2.96, "r2scan_rvv10_gap_without_spin_orbit_coupling_eV": 1.27, "spin_orbit_coupling_included": true}, "fit": "2 cells of PdF₄(110) on 6 of Si(111), with [1-10] along [1-21], in 76.6 Å² and 242 atoms; the film is strained by +3.1% and +1.5% in the plane and −0.9% along its normal", "values": {"valence_offset_eV": -1.4, "conduction_offset_eV": 0.44, "shortest_distance_across_A": 1.59, "alignment": "straddling (type I), with the lower conduction edge in Si and the higher valence edge in Si"}, "standard_errors": {}, "definitions": {"valence_offset_eV": "The film's valence edge less the substrate's.", "conduction_offset_eV": "The film's conduction edge less the substrate's.", "shortest_distance_across_A": "The shortest distance between an atom of the substrate and one of the film."}, "search": ["the learned potential PET-MAD, with D3's dispersion, relaxed 32 placings, and has a work of separation of 4.26 J/m² for this one", "Si ends, before relaxing and in one cell of its face, in Si, Si at 0.8 Å", "PdF₄ ends, before relaxing and in one cell of its face, in F, F at 0.6 Å, Pd₂F₂ at 1.8 Å, F₂ at 2.1 Å (the cut goes through a plane of F₂, and leaves it partly filled, with F)", "the far face of Si, away from the interface, is capped with hydrogen, which the count of atoms includes"], "bonding": "shortest distance across 1.59 Å (F–Si, the film's atom first); contacts within 1.17 times their covalent radii and 0.7 Å of both atoms' shortest: F–Si 7.8 per nm² at 1.59–1.74 Å, Pd–Si 1.3 per nm² at 2.36 Å", "structure": {"cell_A": [[0.0, 6.652, 0.0], [-11.521, 0.0, 0.0], [0.0, 0.0, 64.0]], "symbols": "Si Si Si Si Si Si Si Si Si Si Si Si Si Si Si Si H Si Si Si Si Si Si Si Si Si Si Si Si Si Si Si Si H Si Si Si Si Si Si Si Si Si Si Si Si Si Si Si Si H Si Si Si Si Si Si Si Si Si Si Si Si Si Si Si Si H Si Si Si Si Si Si Si Si Si Si Si Si Si Si Si Si H Si Si Si Si Si Si Si Si Si Si Si Si Si Si Si Si H F F F F Pd Pd F F F F F F F F Pd Pd F F F F F F F F Pd Pd F F F F F F F F Pd Pd F F F F F F F F Pd Pd F F F F F F F F Pd Pd F F F F F F F F Pd Pd F F F F F F F F Pd Pd F F F F F F F F Pd Pd F F F F F F F F Pd Pd F F F F F F F F Pd Pd F F F F F F F F Pd Pd F F F F F F F F Pd Pd F F F F F F F F Pd Pd F F F F", "substrate_atoms": 102, "positions_from_the_learned_potential_A": [[-7.67, 0.0, 9.01], [-5.75, 1.11, 9.77], [-5.75, 1.11, 12.12], [-7.67, 2.22, 12.9], [-7.68, 2.22, 15.25], [-7.68, -0.0, 16.03], [-7.68, -0.0, 18.38], [-5.76, 1.11, 19.17], [-5.76, 1.11, 21.52], [-7.68, 2.22, 22.3], [-7.68, 2.22, 24.65], [-7.68, -0.0, 25.44], [-7.68, 6.63, 27.8], [-5.79, 1.1, 28.62], [-5.98, 1.13, 30.97], [-7.96, 2.33, 32.06], [-7.67, 0.01, 7.52], [-9.59, 3.33, 9.01], [-7.67, 4.44, 9.77], [-7.67, 4.44, 12.12], [-9.59, 5.55, 12.9], [-9.6, 5.54, 15.25], [-9.6, 3.33, 16.03], [-9.6, 3.33, 18.38], [-7.68, 4.43, 19.17], [-7.68, 4.43, 21.52], [-9.6, 5.54, 22.3], [-9.6, 5.54, 24.65], [-9.6, 3.33, 25.44], [-9.57, 3.34, 27.8], [-7.66, 4.43, 28.69], [-7.61, 4.49, 31.09], [-9.64, 5.55, 31.62], [-9.59, 3.33, 7.52], [-3.83, 0.0, 9.01], [-1.91, 1.11, 9.77], [-1.91, 1.11, 12.12], [-3.83, 2.22, 12.9], [-3.84, 2.22, 15.25], [-3.84, -0.0, 16.03], [-3.84, -0.0, 18.38], [-1.92, 1.11, 19.17], [-1.92, 1.11, 21.52], [-3.84, 2.22, 22.3], [-3.84, 2.22, 24.65], [-3.84, -0.0, 25.44], [-3.88, 6.64, 27.78], [-1.94, 1.1, 28.46], [-2.01, 1.1, 30.76], [-3.96, 2.18, 31.49], [-3.83, 0.01, 7.52], [-5.75, 3.33, 9.01], [-3.83, 4.44, 9.77], [-3.83, 4.44, 12.12], [-5.75, 5.55, 12.9], [-5.76, 5.54, 15.25], [-5.76, 3.33, 16.03], [-5.76, 3.33, 18.38], [-3.84, 4.43, 19.17], [-3.84, 4.43, 21.52], [-5.76, 5.54, 22.3], [-5.76, 5.54, 24.65], [-5.76, 3.33, 25.44], [-5.78, 3.32, 27.81], [-3.87, 4.44, 28.65], [-3.96, 4.5, 31.04], [-5.78, 5.67, 32.09], [-5.75, 3.33, 7.52], [-11.51, 0.0, 9.01], [-9.59, 1.11, 9.77], [-9.59, 1.11, 12.12], [-11.51, 2.22, 12.9], [-0.0, 2.22, 15.25], [-11.52, -0.0, 16.03], [-11.52, -0.0, 18.38], [-9.6, 1.11, 19.17], [-9.6, 1.11, 21.52], [0.0, 2.22, 22.3], [0.0, 2.22, 24.65], [-11.52, -0.0, 25.44], [-11.5, 0.01, 27.76], [-9.59, 1.12, 28.59], [-9.67, 1.14, 30.94], [-0.13, 2.25, 31.56], [-11.51, 0.01, 7.52], [-1.91, 3.33, 9.01], [-11.51, 4.44, 9.77], [-11.51, 4.44, 12.12], [-1.91, 5.55, 12.9], [-1.92, 5.54, 15.25], [-1.92, 3.33, 16.03], [-1.92, 3.33, 18.38], [-0.0, 4.43, 19.17], [-0.0, 4.43, 21.52], [-1.92, 5.54, 22.3], [-1.92, 5.54, 24.65], [-1.92, 3.33, 25.44], [-1.96, 3.35, 27.77], [-0.01, 4.44, 28.48], [-0.04, 4.46, 30.8], [-1.94, 5.57, 31.65], [-1.91, 3.33, 7.52], [-4.24, 1.53, 56.48], [-4.36, 5.11, 55.99], [-8.62, 3.02, 54.79], [-5.63, 3.09, 54.75], [-9.9, 1.71, 54.65], [-5.54, 5.03, 54.58], [-5.62, 0.32, 54.47], [-8.63, 0.38, 54.52], [-4.28, 4.89, 53.24], [-7.05, 4.94, 53.26], [-4.15, 1.91, 52.66], [-7.15, 1.92, 52.64], [-5.76, 6.48, 51.49], [-8.51, 6.52, 51.48], [-7.02, 5.14, 51.33], [-8.44, 1.81, 51.33], [-8.51, 3.76, 51.19], [-5.76, 3.81, 51.18], [-7.2, 1.69, 49.95], [-4.19, 1.71, 50.0], [-7.08, 5.36, 49.4], [-4.33, 5.39, 49.46], [-8.68, 3.31, 48.25], [-5.62, 3.31, 48.24], [-9.9, 1.94, 48.08], [-5.55, 5.26, 48.08], [-5.62, 0.56, 47.92], [-8.69, 0.56, 47.91], [-4.32, 5.14, 46.71], [-7.07, 5.16, 46.76], [-4.2, 2.15, 46.16], [-7.21, 2.19, 46.21], [-5.8, 0.11, 45.01], [-8.5, 0.11, 44.99], [-7.02, 5.39, 44.84], [-8.43, 2.06, 44.84], [-8.5, 4.01, 44.67], [-5.81, 4.01, 44.66], [-7.2, 1.94, 43.46], [-4.19, 1.95, 43.52], [-7.08, 5.6, 42.91], [-4.33, 5.64, 42.97], [-8.68, 3.56, 41.76], [-5.62, 3.56, 41.75], [-9.9, 2.18, 41.59], [-5.55, 5.51, 41.59], [-5.62, 0.8, 41.43], [-8.69, 0.8, 41.42], [-4.32, 5.38, 40.22], [-7.07, 5.4, 40.27], [-4.2, 2.4, 39.67], [-7.21, 2.43, 39.72], [-5.76, 0.28, 38.35], [-8.52, 0.37, 38.45], [-7.05, 5.62, 38.3], [-8.46, 2.32, 38.37], [-8.56, 4.26, 38.26], [-5.81, 4.26, 38.17], [-7.27, 2.26, 36.93], [-4.19, 2.35, 36.98], [-7.19, 5.75, 36.43], [-4.51, 5.2, 36.09], [-9.12, 3.05, 33.17], [-5.28, 3.5, 34.14], [-9.58, 2.67, 35.23], [-5.3, 5.5, 34.38], [-5.46, 0.79, 34.83], [-7.24, 1.65, 33.32], [-1.75, 5.68, 33.22], [-3.61, 1.79, 33.06], [-10.0, 1.53, 56.48], [-10.12, 5.11, 55.99], [-2.86, 3.02, 54.79], [-11.39, 3.09, 54.75], [-4.14, 1.71, 54.65], [-11.3, 5.03, 54.58], [-11.38, 0.32, 54.47], [-2.87, 0.38, 54.52], [-10.04, 4.89, 53.24], [-1.29, 4.94, 53.26], [-9.91, 1.91, 52.66], [-1.39, 1.92, 52.64], [-0.0, 6.48, 51.49], [-2.75, 6.52, 51.48], [-1.26, 5.14, 51.33], [-2.68, 1.81, 51.33], [-2.75, 3.76, 51.19], [-11.52, 3.81, 51.18], [-1.44, 1.69, 49.95], [-9.95, 1.71, 50.0], [-1.32, 5.36, 49.4], [-10.09, 5.39, 49.46], [-2.92, 3.31, 48.25], [-11.38, 3.31, 48.24], [-4.14, 1.94, 48.08], [-11.31, 5.26, 48.08], [-11.38, 0.56, 47.92], [-2.93, 0.56, 47.91], [-10.08, 5.14, 46.71], [-1.31, 5.16, 46.76], [-9.96, 2.15, 46.16], [-1.44, 2.19, 46.21], [-0.04, 0.11, 45.01], [-2.74, 0.11, 44.99], [-1.26, 5.39, 44.84], [-2.67, 2.06, 44.84], [-2.74, 4.01, 44.67], [-0.05, 4.01, 44.66], [-1.44, 1.94, 43.46], [-9.95, 1.95, 43.52], [-1.32, 5.6, 42.91], [-10.09, 5.64, 42.97], [-2.92, 3.56, 41.76], [-11.38, 3.56, 41.75], [-4.14, 2.18, 41.59], [-11.31, 5.51, 41.59], [-11.38, 0.8, 41.43], [-2.93, 0.8, 41.42], [-10.08, 5.38, 40.22], [-1.31, 5.4, 40.27], [-9.96, 2.4, 39.67], [-1.44, 2.43, 39.72], [-11.41, 0.21, 38.34], [-2.69, 0.34, 38.41], [-1.22, 5.56, 38.32], [-2.68, 2.31, 38.36], [-2.75, 4.26, 38.26], [-11.45, 4.24, 38.24], [-1.35, 2.28, 37.09], [-9.96, 2.23, 37.07], [-1.04, 5.54, 36.37], [-9.32, 0.73, 34.92], [-2.67, 3.43, 34.97], [-9.68, 4.57, 35.69], [-4.02, 2.14, 35.07], [-10.83, 6.27, 35.64], [-0.23, 1.19, 35.29], [-2.87, 0.75, 35.46], [-9.85, 5.56, 33.2], [-0.29, 2.4, 33.14]], "relaxed_positions_A": [[-7.67, 0.0, 9.01], [-5.75, 1.11, 9.77], [-5.75, 1.11, 12.12], [-7.67, 2.22, 12.9], [-7.68, 2.22, 15.25], [-7.68, 0.0, 16.03], [-7.68, 0.0, 18.38], [-5.76, 1.11, 19.17], [-5.76, 1.11, 21.52], [-7.68, 2.22, 22.3], [-7.68, 2.22, 24.65], [-7.68, 0.0, 25.44], [-7.67, 6.63, 27.8], [-5.77, 1.1, 28.62], [-5.93, 1.11, 30.96], [-7.98, 2.35, 32.1], [-7.67, 0.01, 7.52], [-9.59, 3.33, 9.01], [-7.67, 4.44, 9.77], [-7.67, 4.44, 12.12], [-9.59, 5.55, 12.9], [-9.6, 5.54, 15.25], [-9.6, 3.33, 16.03], [-9.6, 3.33, 18.38], [-7.68, 4.43, 19.17], [-7.68, 4.43, 21.52], [-9.6, 5.54, 22.3], [-9.6, 5.54, 24.65], [-9.6, 3.33, 25.44], [-9.56, 3.34, 27.8], [-7.65, 4.43, 28.69], [-7.58, 4.48, 31.09], [-9.64, 5.54, 31.63], [-9.59, 3.33, 7.52], [-3.83, 0.0, 9.01], [-1.91, 1.11, 9.77], [-1.91, 1.11, 12.12], [-3.83, 2.22, 12.9], [-3.84, 2.22, 15.25], [-3.84, 0.0, 16.03], [-3.84, 0.0, 18.38], [-1.92, 1.11, 19.17], [-1.92, 1.11, 21.52], [-3.84, 2.22, 22.3], [-3.84, 2.22, 24.65], [-3.84, 0.0, 25.44], [-3.87, 6.64, 27.78], [-1.93, 1.1, 28.47], [-1.99, 1.11, 30.78], [-3.95, 2.2, 31.5], [-3.83, 0.01, 7.52], [-5.75, 3.33, 9.01], [-3.83, 4.44, 9.77], [-3.83, 4.44, 12.12], [-5.75, 5.55, 12.9], [-5.76, 5.54, 15.25], [-5.76, 3.33, 16.03], [-5.76, 3.33, 18.38], [-3.84, 4.43, 19.17], [-3.84, 4.43, 21.52], [-5.76, 5.54, 22.3], [-5.76, 5.54, 24.65], [-5.76, 3.33, 25.44], [-5.76, 3.32, 27.81], [-3.86, 4.44, 28.66], [-3.95, 4.52, 31.06], [-5.77, 5.66, 32.14], [-5.75, 3.33, 7.52], [-11.51, 0.0, 9.01], [-9.59, 1.11, 9.77], [-9.59, 1.11, 12.12], [-11.51, 2.22, 12.9], [0.0, 2.22, 15.25], [-11.52, 0.0, 16.03], [-11.52, 0.0, 18.38], [-9.6, 1.11, 19.17], [-9.6, 1.11, 21.52], [0.0, 2.22, 22.3], [0.0, 2.22, 24.65], [-11.52, 0.0, 25.44], [-11.49, 0.02, 27.77], [-9.58, 1.12, 28.59], [-9.65, 1.13, 30.94], [-0.11, 2.26, 31.58], [-11.51, 0.01, 7.52], [-1.91, 3.33, 9.01], [-11.51, 4.44, 9.77], [-11.51, 4.44, 12.12], [-1.91, 5.55, 12.9], [-1.92, 5.54, 15.25], [-1.92, 3.33, 16.03], [-1.92, 3.33, 18.38], [0.0, 4.43, 19.17], [0.0, 4.43, 21.52], [-1.92, 5.54, 22.3], [-1.92, 5.54, 24.65], [-1.92, 3.33, 25.44], [-1.95, 3.35, 27.78], [-0.0, 4.44, 28.5], [-0.04, 4.46, 30.81], [-1.93, 5.58, 31.68], [-1.91, 3.33, 7.52], [-4.25, 1.53, 56.45], [-4.37, 5.11, 55.96], [-8.63, 3.02, 54.76], [-5.64, 3.09, 54.72], [-9.91, 1.71, 54.62], [-5.55, 5.03, 54.56], [-5.63, 0.32, 54.45], [-8.64, 0.38, 54.49], [-4.29, 4.89, 53.21], [-7.06, 4.94, 53.24], [-4.17, 1.91, 52.64], [-7.16, 1.92, 52.61], [-5.77, 6.48, 51.46], [-8.52, 6.52, 51.46], [-7.04, 5.14, 51.31], [-8.45, 1.81, 51.3], [-8.52, 3.76, 51.17], [-5.77, 3.81, 51.16], [-7.22, 1.69, 49.93], [-4.2, 1.71, 49.98], [-7.09, 5.36, 49.38], [-4.34, 5.39, 49.43], [-8.69, 3.31, 48.23], [-5.64, 3.31, 48.21], [-9.91, 1.94, 48.06], [-5.56, 5.26, 48.06], [-5.63, 0.56, 47.89], [-8.7, 0.56, 47.88], [-4.34, 5.14, 46.68], [-7.08, 5.15, 46.74], [-4.21, 2.15, 46.13], [-7.22, 2.19, 46.19], [-5.81, 0.11, 44.98], [-8.52, 0.11, 44.97], [-7.03, 5.39, 44.81], [-8.44, 2.06, 44.81], [-8.51, 4.01, 44.65], [-5.82, 4.01, 44.64], [-7.22, 1.94, 43.44], [-4.2, 1.95, 43.49], [-7.09, 5.6, 42.89], [-4.34, 5.63, 42.94], [-8.69, 3.56, 41.74], [-5.64, 3.56, 41.72], [-9.91, 2.18, 41.57], [-5.56, 5.5, 41.57], [-5.63, 0.8, 41.4], [-8.7, 0.8, 41.4], [-4.34, 5.38, 40.2], [-7.08, 5.4, 40.25], [-4.21, 2.4, 39.64], [-7.22, 2.43, 39.7], [-5.79, 0.28, 38.32], [-8.54, 0.36, 38.43], [-7.08, 5.6, 38.28], [-8.47, 2.31, 38.35], [-8.58, 4.25, 38.24], [-5.84, 4.24, 38.14], [-7.32, 2.26, 36.88], [-4.19, 2.34, 36.94], [-7.22, 5.73, 36.41], [-4.41, 5.19, 36.13], [-9.13, 3.05, 33.2], [-5.28, 3.49, 34.23], [-9.59, 2.65, 35.22], [-5.27, 5.49, 34.45], [-5.42, 0.78, 34.92], [-7.22, 1.7, 33.35], [-1.74, 5.68, 33.25], [-3.62, 1.76, 33.08], [-10.01, 1.53, 56.45], [-10.13, 5.11, 55.96], [-2.87, 3.02, 54.76], [-11.4, 3.09, 54.72], [-4.15, 1.71, 54.62], [-11.31, 5.03, 54.56], [-11.39, 0.32, 54.45], [-2.88, 0.38, 54.49], [-10.05, 4.89, 53.21], [-1.3, 4.94, 53.24], [-9.93, 1.91, 52.64], [-1.4, 1.92, 52.61], [-0.01, 6.48, 51.46], [-2.76, 6.52, 51.46], [-1.27, 5.14, 51.31], [-2.69, 1.81, 51.3], [-2.76, 3.76, 51.17], [-11.53, 3.81, 51.16], [-1.45, 1.69, 49.93], [-9.96, 1.71, 49.98], [-1.33, 5.36, 49.38], [-10.1, 5.39, 49.43], [-2.93, 3.31, 48.23], [-11.4, 3.31, 48.21], [-4.15, 1.94, 48.06], [-11.32, 5.26, 48.06], [-11.39, 0.56, 47.89], [-2.94, 0.56, 47.88], [-10.1, 5.14, 46.68], [-1.32, 5.15, 46.74], [-9.97, 2.15, 46.13], [-1.46, 2.19, 46.19], [-0.05, 0.11, 44.98], [-2.76, 0.11, 44.97], [-1.27, 5.39, 44.81], [-2.68, 2.06, 44.81], [-2.75, 4.01, 44.65], [-0.06, 4.01, 44.64], [-1.45, 1.94, 43.44], [-9.96, 1.95, 43.49], [-1.33, 5.6, 42.89], [-10.1, 5.63, 42.94], [-2.93, 3.56, 41.74], [-11.4, 3.56, 41.72], [-4.15, 2.18, 41.57], [-11.32, 5.5, 41.57], [-11.39, 0.8, 41.4], [-2.94, 0.8, 41.4], [-10.1, 5.38, 40.2], [-1.32, 5.4, 40.25], [-9.97, 2.4, 39.64], [-1.46, 2.43, 39.7], [-11.42, 0.21, 38.31], [-2.69, 0.35, 38.38], [-1.23, 5.56, 38.3], [-2.69, 2.32, 38.33], [-2.76, 4.26, 38.23], [-11.48, 4.23, 38.22], [-1.38, 2.29, 37.05], [-9.97, 2.2, 37.07], [-1.05, 5.55, 36.36], [-9.29, 0.72, 34.88], [-2.64, 3.43, 34.89], [-9.75, 4.56, 35.71], [-3.98, 2.13, 35.05], [-10.83, 6.26, 35.61], [-0.18, 1.23, 35.31], [-2.82, 0.73, 35.4], [-9.85, 5.55, 33.21], [-0.26, 2.41, 33.16]], "largest_force_eV_per_A": 0.072}, "notes_on_the_results": {"warnings": ["Alone, the slab of Si has states deep in its gap, as a face that isn't fully reconstructed does. Its bare levels, the dipole and the work may therefore be far from a real surface's, and so may the line-up where the crystals hardly bond.", "Alone, the slab of PdF₄ has states deep in its gap, as a face that isn't fully reconstructed does. Its bare levels, the dipole and the work may therefore be far from a real surface's, and so may the line-up where the crystals hardly bond.", "The joined cell has next to no gap in r²SCAN, so the offsets depend on how the states there are filled.", "The joined cell has rearranged, moving an atom of F in PdF₄ by 2.6 Å, and another search could end elsewhere.", "The crystals have begun to react or mix, and the values include that. These atoms have lost at least half of their shortest bonds to their own crystal, and are bonded to the other: 4 F of PdF₄ (from Pd to Si).", "The calculated cell of PdF₄ differs in shape from its measured one by over 5%, so the fit and the strains may not be the real crystal's."]}, "run_times": ["structure search with the learned potential PET-MAD and D3 (242 atoms): 635 s on 16 vCPUs (Intel Xeon).", "r²SCAN+rVV10 potentials and edges of a bulk crystal in our DFT code, 2 runs (2 to 10 atoms): 5 to 9 s each on 16 vCPUs (AMD EPYC, Intel Xeon).", "HSE06 band edges of a bulk crystal in our DFT code, 2 runs (2 to 10 atoms): 6 to 19 s each on 16 vCPUs (Intel Xeon).", "r²SCAN+rVV10 relaxation of a slab in our DFT code, 3 runs (102 to 242 atoms): 65 to 1,232 s each on 16 vCPUs (AMD EPYC, Intel Xeon).", "r²SCAN+rVV10 single point of a slab in our DFT code, 3 runs (102 to 242 atoms): 43 to 473 s each on 16 vCPUs (AMD EPYC)."]}